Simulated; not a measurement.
{"material": "amorphous SiO₂/largely crystalline HfO₂ with an oxide layer of 75% Ti and 25% Pm", "family": "dipole layers between amorphous silica and largely crystalline hafnia", "design": {"dopant": "Ti", "codopant": "Pm", "share": 25}, "added_cations_1e14_per_cm2": {"Pm": 1.81, "Ti": 5.44}, "method": "Learned potentials made this structure. NEP89 quenched the two films, and PET-MAD relaxed them, and then, with every mass set to 25 u, melted the middle of the stack at 5000 K, held it at 3200 K for 4.5 ps, cooled it to 1400 K in 9 ps and then to 100 K, and relaxed it. r²SCAN in our DFT code at 500 eV (PAW, Γ point, dipole correction) then relaxed it for up to 12 steps, towards 0.12 eV/Å. Atoms tagged 0 stayed where the potentials put them, and those tagged 2 moved as one body. The undoped stacks' and crystalline oxides' values were calculated beforehand in our DFT code, with the same PAW files. A threshold shift is the vacuum step of a blank, which is the same stack with a layer of HfO₂, less this stack's. The learned potential is poor for open 4f shells, so it melted La in place of Pm, and only the DFT relaxation tells the two apart. There Pm is trivalent, with its 4f electrons held in the core, so their levels are left out of the gap.", "check_against_measurements": "This method missed its check: for six elements, differences between mean shifts were 0.32 V off, where 0.25 was allowed and predicting no change gives 0.44. That supports a large change's direction, and not its size. The other quantities are unchecked. No measured shift was compared for Pm. Measured with Ti alone, in other stacks: about +0.25 V for 1 nm of its oxide (Maeng et al., Applied Physics Letters 96, 082905, 2010).", "limits": "There is no silicon channel, gate metal or fixed charge, and the layer was put at the interface by hand. The potentials have no explicit long-range electrostatics. PET-MAD's energies favour large dipoles more than r²SCAN's do, so it probably exaggerates differences between layers. The slab's free faces can set its gap. The melt's height is fixed by an assumed volume for each oxide, which the added thickness mostly repeats.", "note": "This is one small glass. Its step scatters from glass to glass by 0.6 to 1.2 V, depending on the layer, so only the mean of many is a prediction. A state's shares are as our DFT code divides it among the atoms, and another division would give other shares.", "caution": "Some of these results are doubtful; see the notes after them.", "zero_of_the_shifts": "The blank only adds HfO₂ to HfO₂, which should shift nothing, yet its vacuum step lies 0.26 ± 0.05 V from that of the stack with no layer, for an unknown cause. So the zero of these shifts is unsure by about that much, and those from the blank were mostly more negative than the measured ones. This layer's mean shift is negative from the blank and positive from the stack with no layer, so the calculation doesn't show which way it moves a threshold.", "threshold_shift_of_all_cells_V": {"mean": -0.133, "standard_error": 0.073, "cells": 127, "mean_from_the_stack_with_no_layer": 0.135}, "r2SCAN": {"vacuum_step_hafnia_less_silica_eV": -1.63, "slab_gap_eV": 3.258, "highest_filled_state_shares": {"Si": 0.04, "O": 0.94, "Hf": 0.0, "Ti": 0.0, "Pm": 0.01}, "lowest_empty_state_shares": {"Si": 0.01, "O": 0.23, "Hf": 0.01, "Ti": 0.74, "Pm": 0.0}, "threshold_shift_V": -0.345, "largest_force_left_eV_per_angstrom": 0.067, "dopants": {"Pm": {"effective_coordination_number": 5.03, "oxygen_bond_angstrom": 2.317, "share_of_its_oxygens_on_Si": 0.4, "share_of_its_oxygens_on_Hf": 0.6}, "Ti": {"effective_coordination_number": 3.96, "oxygen_bond_angstrom": 1.836, "share_of_its_oxygens_on_Si": 0.48, "share_of_its_oxygens_on_Hf": 0.38}}, "Si_O_Si_bridges": 39, "oxygens_on_one_Si": 18, "O_O_bonds": 0}, "structure_from_the_learned_potentials": {"cell_angstrom": [10.5, 10.5, 29.0], "elements": "Si Si O O O Si O Si Si O O Si O O Si O O O O O O Si O O Si Si Si Si O O O Si O O O O Si O Si O O O O O Si O O O Si O O Si O Si O O Si O O O Si O Si O O O O O Si O Si O O O O Hf O Hf O Hf O O Hf O Hf Hf O O Hf O O O Hf O Hf O Hf O O O Hf O Hf O Hf Hf O Hf O O O O O O O O O O O O Hf O O O O Hf Hf O O Hf O O O Hf Hf Hf O Hf O O Hf O O O O O O O Ti O Ti Ti Ti Pm Ti O O O Ti O Pm O O O O O O", "tags": "01101100010001111011011010111101100111011111110010010011101000001100010021211111222212222112121221111122111221211121212122121212122221222111221111111111111111111111111", "positions_angstrom": [[5.265, 9.789, 6.168], [7.525, 5.766, 9.208], [10.394, 8.254, 11.905], [4.364, 3.748, 6.573], [8.497, 5.064, 10.317], [0.584, 6.812, 12.171], [2.082, 4.79, 7.224], [4.171, 7.804, 8.181], [0.012, 1.104, 6.895], [6.15, 2.437, 13.741], [4.382, 6.175, 7.901], [0.307, 8.926, 5.903], [2.952, 1.602, 7.378], [9.984, 0.315, 11.003], [9.436, 9.243, 11.05], [8.305, 1.926, 12.297], [6.596, 6.813, 10.002], [5.263, 8.869, 7.546], [10.205, 3.034, 10.937], [10.206, 9.517, 14.397], [6.665, 4.502, 8.694], [5.288, 7.223, 10.852], [1.803, 2.958, 9.107], [0.81, 10.486, 6.007], [1.147, 10.193, 14.546], [8.231, 9.89, 6.14], [8.747, 9.261, 15.053], [6.846, 9.134, 12.77], [2.264, 6.99, 12.056], [2.124, 9.537, 13.429], [0.596, 0.721, 8.393], [0.733, 2.431, 15.495], [5.742, 8.167, 12.08], [3.448, 6.298, 5.532], [4.139, 8.991, 5.242], [8.179, 1.908, 9.658], [5.104, 1.207, 13.344], [6.38, 3.395, 11.273], [2.056, 1.378, 8.711], [7.728, 8.54, 14.004], [9.356, 8.43, 9.666], [1.979, 10.124, 15.964], [6.047, 10.396, 13.332], [0.368, 6.293, 13.66], [10.022, 4.542, 10.276], [2.626, 4.146, 11.895], [1.498, 8.148, 5.112], [10.365, 4.466, 8.7], [9.163, 1.739, 10.937], [6.758, 9.815, 5.482], [2.825, 8.132, 7.323], [7.189, 3.069, 12.636], [8.307, 6.558, 7.993], [2.994, 7.885, 5.715], [4.26, 7.936, 9.796], [2.641, 0.68, 9.992], [3.185, 5.551, 12.285], [8.932, 0.849, 6.532], [7.941, 9.447, 11.614], [9.318, 9.075, 5.214], [3.603, 5.219, 6.793], [0.397, 2.699, 6.785], [4.455, 2.186, 7.18], [5.073, 0.924, 6.342], [4.579, 5.952, 11.573], [0.33, 5.704, 11.024], [5.297, 2.321, 8.579], [10.45, 8.149, 7.322], [1.056, 3.74, 7.893], [4.39, 8.12, 14.711], [9.045, 8.014, 8.151], [8.076, 9.159, 7.573], [2.131, 5.711, 23.828], [1.967, 5.139, 16.688], [9.127, 5.711, 23.824], [9.086, 8.731, 18.284], [4.194, 7.186, 17.726], [3.864, 5.919, 19.708], [1.972, 1.851, 19.356], [7.495, 0.794, 19.798], [9.12, 2.902, 23.884], [2.126, 0.46, 23.834], [0.378, 1.752, 23.462], [0.382, 0.499, 21.878], [9.066, 3.396, 17.933], [9.134, 9.59, 22.364], [9.132, 0.462, 23.836], [0.377, 3.225, 22.076], [3.879, 7.001, 23.46], [9.327, 1.919, 19.629], [4.059, 4.526, 18.215], [5.629, 8.151, 23.887], [7.239, 5.855, 19.838], [5.624, 0.46, 23.82], [3.613, 0.788, 16.35], [7.387, 0.494, 21.878], [2.13, 4.338, 22.357], [5.48, 0.094, 16.217], [9.09, 4.95, 20.22], [0.228, 9.96, 18.185], [5.69, 3.264, 18.461], [5.616, 9.862, 20.192], [9.124, 4.336, 22.358], [7.365, 5.747, 21.878], [0.501, 5.713, 19.77], [3.816, 0.659, 19.717], [3.882, 9.876, 18.127], [5.622, 4.341, 22.361], [2.131, 2.903, 23.885], [10.321, 7.191, 18.624], [2.129, 8.153, 23.886], [7.318, 10.088, 18.128], [2.158, 9.94, 20.258], [4.03, 1.992, 17.988], [7.384, 8.471, 22.075], [2.145, 2.365, 16.364], [5.624, 5.709, 23.839], [9.06, 9.842, 20.217], [3.867, 0.492, 21.873], [0.362, 4.179, 18.427], [5.63, 9.582, 22.357], [5.622, 2.901, 23.885], [2.188, 6.982, 19.652], [3.88, 8.467, 22.067], [5.449, 7.108, 19.975], [3.874, 1.752, 23.454], [2.316, 3.509, 18.095], [3.876, 3.215, 22.06], [5.607, 4.552, 20.237], [7.378, 7.0, 23.462], [0.382, 8.471, 22.065], [0.384, 5.748, 21.873], [7.372, 3.221, 22.066], [0.418, 0.622, 19.773], [0.382, 7.005, 23.456], [2.131, 9.589, 22.359], [3.883, 5.744, 21.876], [5.683, 8.561, 18.557], [6.114, 2.736, 16.318], [3.151, 5.753, 13.948], [7.375, 1.754, 23.456], [9.134, 8.151, 23.888], [2.232, 4.502, 20.158], [7.291, 4.572, 18.325], [6.349, 8.033, 16.684], [0.754, 3.811, 14.666], [7.719, 4.299, 13.501], [4.457, 1.464, 11.927], [5.119, 7.029, 16.046], [7.588, 7.611, 19.007], [1.52, 5.452, 14.995], [6.988, 4.076, 15.241], [2.807, 7.862, 13.986], [2.304, 1.873, 11.872], [6.952, 0.926, 16.57], [9.051, 8.394, 16.358], [1.858, 7.468, 15.429], [7.453, 2.033, 18.122], [6.637, 2.937, 9.561], [8.174, 0.249, 15.446], [1.937, 8.3, 17.727], [5.888, 5.477, 15.531], [3.9, 1.238, 14.43], [8.486, 4.199, 16.156], [0.889, 1.302, 14.291], [5.657, 1.856, 19.917], [10.099, 2.212, 16.613]]}, "structure_after_r2SCAN": {"cell_angstrom": [10.5, 10.5, 29.0], "elements": "Si Si O O O Si O Si Si O O Si O O Si O O O O O O Si O O Si Si Si Si O O O Si O O O O Si O Si O O O O O Si O O O Si O O Si O Si O O Si O O O Si O Si O O O O O Si O Si O O O O Hf O Hf O Hf O O Hf O Hf Hf O O Hf O O O Hf O Hf O Hf O O O Hf O Hf O Hf Hf O Hf O O O O O O O O O O O O Hf O O O O Hf Hf O O Hf O O O Hf Hf Hf O Hf O O Hf O O O O O O O Ti O Ti Ti Ti Pm Ti O O O Ti O Pm O O O O O O", "tags": "01101100010001111011011010111101100111011111110010010011101000001100010021211111222212222112121221111122111221211121212122121212122221222111221111111111111111111111111", "positions_angstrom": [[5.265, 9.789, 6.168], [7.525, 5.763, 9.206], [10.423, 8.286, 11.909], [4.364, 3.748, 6.573], [8.499, 5.061, 10.316], [0.605, 6.845, 12.189], [2.082, 4.79, 7.224], [4.171, 7.804, 8.181], [0.012, 1.104, 6.895], [6.157, 2.403, 13.765], [4.382, 6.175, 7.901], [0.307, 8.926, 5.903], [2.952, 1.602, 7.378], [9.972, 0.336, 11.013], [9.442, 9.255, 11.052], [8.318, 1.978, 12.321], [6.59, 6.802, 9.999], [5.263, 8.869, 7.546], [10.222, 3.045, 10.946], [10.24, 9.542, 14.457], [6.665, 4.502, 8.694], [5.288, 7.211, 10.86], [1.807, 2.958, 9.102], [0.81, 10.486, 6.007], [1.198, 10.185, 14.6], [8.231, 9.89, 6.14], [8.761, 9.296, 15.077], [6.857, 9.12, 12.784], [2.282, 6.98, 12.064], [2.155, 9.484, 13.498], [0.596, 0.721, 8.393], [0.797, 2.431, 15.508], [5.775, 8.13, 12.093], [3.448, 6.298, 5.532], [4.139, 8.991, 5.242], [8.179, 1.932, 9.673], [5.086, 1.186, 13.384], [6.354, 3.398, 11.292], [2.056, 1.378, 8.711], [7.753, 8.558, 14.028], [9.351, 8.434, 9.67], [2.014, 10.113, 16.028], [6.028, 10.377, 13.314], [0.441, 6.384, 13.711], [10.031, 4.554, 10.283], [2.604, 4.136, 11.861], [1.498, 8.148, 5.112], [10.365, 4.466, 8.7], [9.161, 1.765, 10.952], [6.758, 9.815, 5.482], [2.825, 8.132, 7.323], [7.16, 3.08, 12.656], [8.307, 6.558, 7.993], [2.994, 7.885, 5.715], [4.262, 7.932, 9.8], [2.619, 0.702, 10.012], [3.176, 5.529, 12.279], [8.932, 0.849, 6.532], [7.952, 9.445, 11.632], [9.318, 9.075, 5.214], [3.603, 5.219, 6.793], [0.397, 2.699, 6.785], [4.455, 2.186, 7.18], [5.073, 0.924, 6.342], [4.573, 5.938, 11.578], [0.314, 5.711, 11.072], [5.297, 2.321, 8.579], [10.45, 8.149, 7.322], [1.056, 3.74, 7.893], [4.45, 8.044, 14.697], [9.045, 8.014, 8.151], [8.076, 9.159, 7.573], [2.187, 5.825, 23.89], [2.012, 5.104, 16.719], [9.182, 5.825, 23.886], [9.161, 8.772, 18.333], [4.197, 7.254, 17.792], [3.91, 5.989, 19.754], [2.014, 1.904, 19.41], [7.545, 0.842, 19.836], [9.176, 3.016, 23.946], [2.181, 0.575, 23.896], [0.434, 1.867, 23.524], [0.437, 0.613, 21.94], [9.117, 3.389, 17.927], [9.189, 9.704, 22.426], [9.187, 0.576, 23.898], [0.433, 3.339, 22.138], [3.934, 7.115, 23.522], [9.384, 1.962, 19.637], [4.11, 4.572, 18.279], [5.684, 8.265, 23.949], [7.301, 5.908, 19.89], [5.68, 0.574, 23.882], [3.637, 0.798, 16.441], [7.442, 0.608, 21.94], [2.185, 4.452, 22.418], [5.505, 0.052, 16.341], [9.156, 5.066, 20.315], [0.327, 9.973, 18.255], [5.745, 3.317, 18.511], [5.671, 9.934, 20.232], [9.18, 4.45, 22.42], [7.42, 5.861, 21.94], [0.547, 5.771, 19.805], [3.857, 0.722, 19.776], [3.864, 9.91, 18.205], [5.677, 4.455, 22.422], [2.187, 3.017, 23.947], [10.42, 7.238, 18.601], [2.184, 8.267, 23.948], [7.378, 10.117, 18.173], [2.213, 10.023, 20.341], [4.077, 2.036, 18.057], [7.439, 8.585, 22.137], [2.182, 2.374, 16.415], [5.68, 5.823, 23.9], [9.12, 9.91, 20.27], [3.922, 0.606, 21.935], [0.386, 4.218, 18.475], [5.685, 9.696, 22.419], [5.677, 3.015, 23.947], [2.236, 7.045, 19.691], [3.936, 8.582, 22.129], [5.506, 7.174, 20.009], [3.929, 1.866, 23.516], [2.362, 3.559, 18.137], [3.932, 3.329, 22.121], [5.663, 4.63, 20.292], [7.434, 7.114, 23.524], [0.437, 8.585, 22.127], [0.439, 5.862, 21.935], [7.427, 3.335, 22.127], [0.475, 0.668, 19.829], [0.437, 7.119, 23.518], [2.186, 9.703, 22.42], [3.939, 5.858, 21.938], [5.736, 8.612, 18.597], [6.105, 2.721, 16.361], [3.133, 5.692, 13.953], [7.43, 1.869, 23.518], [9.19, 8.265, 23.95], [2.276, 4.578, 20.207], [7.385, 4.591, 18.4], [6.377, 8.0, 16.745], [0.792, 3.81, 14.67], [7.633, 4.337, 13.52], [4.39, 1.499, 12.004], [5.111, 7.022, 16.124], [7.663, 7.668, 19.08], [1.532, 5.446, 15.04], [6.954, 4.059, 15.269], [2.828, 7.815, 14.043], [2.288, 1.91, 11.833], [6.968, 0.93, 16.609], [9.034, 8.466, 16.413], [1.963, 7.442, 15.551], [7.491, 2.057, 18.151], [6.628, 2.946, 9.574], [8.167, 0.284, 15.439], [1.99, 8.347, 17.797], [5.834, 5.426, 15.682], [3.951, 1.19, 14.535], [8.468, 4.153, 16.156], [0.988, 1.299, 14.302], [5.723, 1.927, 19.972], [10.144, 2.212, 16.608]]}, "notes_on_the_results": {"known_limit": "Where our DFT code holds a lanthanide's 4f shell in the core, it uses pslibrary's PAW files with an added f projector. That projector was set by agreement with VASP, so a repeat in VASP isn't wholly independent. "}, "run_times": ["melt and quench of 2 cells with the learned potential PET-MAD, 64 runs (167 atoms): 2,032 to 8,424 s each on 4 vCPUs (AMD EPYC, Intel Xeon).", "r²SCAN relaxation in our DFT code, 128 runs (167 atoms): 123 to 1,285 s each on 16 vCPUs (AMD EPYC, Intel Xeon).", "HSE06 single point in our DFT code, 4 runs (167 atoms): 502 to 1,219 s each on 16 vCPUs (AMD EPYC, Intel Xeon)."]}